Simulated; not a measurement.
{"formula": "K4Ce3HfSe8", "space_group": "R-3m", "property": "relaxed structure and formation energy", "method": {"name": "r²SCAN+rVV10", "program": "dft"}, "notes": ["A learned potential took the relaxation's first steps, and DFT finished it. No distortion of lower symmetry was looked for, except any that an order of spins or orbitals brings, so the crystal may be unstable against one.", "The values with spin–orbit coupling rest on a further run, with no atom moved and the spins started along c. All the others leave it out.", "The hull is built from a list of measured and predicted phases of these elements, in the same method. Most of those were relaxed by a learned potential and then loosely by DFT, which in a few left the potential's cell as it was.", "In our tests the cohesive energies of 22 transition metals missed by 0.4 eV per atom on average, and a compound carries its elements' errors in proportion.", "The states at the Fermi level are averaged over about 0.1 eV.", "A label such as K1 counts that element's sites, in the structure's order.", "The formation energy is relative to bcc K, fcc Ce, hcp Hf and trigonal Se.", "Our list of phases has no other structure of this formula, so none was compared.", "r²SCAN leaves the 4f electron of trivalent Ce at the Fermi level, which can make an insulator a metal. A partly filled 4f shell has several states in r²SCAN, and a calculation can end in one that is up to 0.1 eV per atom above the lowest.", "r²SCAN+rVV10 can give a metal moments that are too large, or that the real one lacks, and can choose the wrong order.", "The moment on Ce is the spin alone, without the orbital moment, which opposes the spin and is usually larger."], "caution": "Some of these results are doubtful; see the notes after them.", "values": {"formation_energy_eV_per_atom": -1.86, "energy_above_hull_meV_per_atom": 41, "cohesive_energy_eV_per_atom": 4.67, "band_gap_eV": 0.0, "states_at_fermi_level_per_eV_per_atom": 0.46, "unenhanced_sommerfeld_coefficient_mJ_per_K2_per_mol_of_atoms": 1.09, "density_g_per_cm3": 4.88, "volume_Å3_per_atom": 29.49, "magnetic_order": "ferromagnetic", "kind_of_order_is_decided_in_this_method": false, "net_moment_μB_per_formula_unit": 3.89, "formation_energy_with_spin_orbit_eV_per_atom": -1.857, "band_gap_with_spin_orbit_eV": 0.0, "states_at_fermi_level_with_spin_orbit_per_eV_per_atom": 0.46, "dimensions_of_bonding": 3, "is_polar": false, "nearest_neighbours_Å": {"Hf–Se": 2.75, "Ce–Se": 2.97, "K–Se": 3.23}, "neighbours": {"K1": "6 Se at 3.44 Å [KSe₆ octahedron, angles 83 to 97°]", "K2": "6 Se (2 at 3.23 and 4 at 3.24 Å) [KSe₆ octahedron, angles 74 to 106°]", "Ce": "6 Se (2 at 2.97 and 4 at 2.99 Å) [CeSe₆ octahedron, angles 81 to 99°]", "Hf": "6 Se at 2.75 Å [HfSe₆ octahedron]", "Se1": "3 Ce at 2.97 Å and 3 K at 3.23 Å", "Se2": "1 Hf at 2.75 Å, 2 Ce at 2.99 Å and 3 K (2 at 3.24 and 1 at 3.44 Å)"}, "lowest_mixture_of_other_formulas": [{"formula": "KCeSe2", "space_group": "R-3m", "share_of_atoms": 0.75, "formation_energy_eV_per_atom": -2.028, "structure_is_by_analogy": true}, {"formula": "K2HfSe3", "space_group": "C2/m", "share_of_atoms": 0.188, "formation_energy_eV_per_atom": -1.57, "structure_is_from": "OQMD"}, {"formula": "HfSe", "space_group": "P-6m2", "share_of_atoms": 0.062, "formation_energy_eV_per_atom": -1.375, "structure_is_by_analogy": true}], "energy_above_that_mixture_meV_per_atom": 41}, "structure": {"cell": {"a": 8.485, "c": 22.7}, "sites": [["K", "3a", 0, 0, 0], ["K", "9e", 0.5, 0, 0], ["Ce", "9d", 0.5, 0, 0.5], ["Hf", "3b", 0, 0, 0.5], ["Se", "6c", 0, 0, 0.2404], ["Se", "18h", 0.154, 0.846, 0.5691]], "relaxed_in": "r²SCAN+rVV10", "before_relaxation": {"source": "a calculated one from the Alexandria database", "space_group": "R-3m", "cell": {"a": 8.497, "c": 23.128}, "sites": [["K", "3a", 0, 0, 0], ["K", "9e", 0.5, 0, 0], ["Ce", "9d", 0.5, 0, 0.5], ["Hf", "3b", 0, 0, 0.5], ["Se", "6c", 0, 0, 0.2388], ["Se", "18h", 0.1551, 0.8449, 0.568]]}}, "notes_on_the_results": {"notes": ["Through its 6 Se, Ce shares edges with 4 Ce and 2 Hf. Through its 6 Se, Hf shares edges with 6 Ce. That count leaves out K.", "The magnetic order is undecided, since the lowest states are too close to rank with confidence."], "on_the_method": {"known_error": "On compounds with a large volume per atom in our tests, it missed measured formation enthalpies by 0.06 eV per atom and volumes by 1.7% on average. Its competing phases and elements may have used any of our builds. Put on one zero, their energies agreed within 0.13 meV per atom in nine of ten, but about one magnetic run in fifty ended in another state."}}, "run_times": {"relaxation_and_ground_state": ["The learned potential PET-MAD, first guess at the structure, which DFT may not use (16 atoms): 9 s on 4 vCPUs (AMD EPYC).", "r²SCAN+rVV10 single point, 2 runs (16 atoms, spin-polarised): 1.9 min (3×3×3 k-mesh, light settings) and 15 min (25 k-points) on 4 vCPUs (Intel Xeon).", "r²SCAN+rVV10 single point, 14 runs (spin-polarised): from 48 s (16 atoms, 98 k-points, light settings) to 16 min (32 atoms, 256 k-points) on 16 vCPUs (Intel Xeon), summing to 49 min.", "r²SCAN+rVV10 relaxation, with its SCF unconverged (16 atoms, 108 k-points, spin-polarised): 6.0 min on 16 vCPUs (Intel Xeon).", "r²SCAN+rVV10 relaxation (16 atoms, 108 k-points, spin-polarised, 6 steps): 21 min on 16 vCPUs (Intel Xeon).", "r²SCAN+rVV10 single point (16 atoms, 108 k-points, light settings): 9 s on 16 vCPUs (Intel Xeon).", "r²SCAN+rVV10 single point with band energies, 2 runs (16 atoms, 8×8×8 k-mesh, spin-polarised): 4.9 min (bands at 3 k-points) and 6.3 min (bands at 65 k-points) on 16 vCPUs (Intel Xeon).", "r²SCAN+rVV10 single point with density of states (16 atoms, 50 k-points, 400-point k-mesh for the density of states, spin-polarised): 1.7 min on 16 vCPUs (Intel Xeon).", "r²SCAN+rVV10+SOC single point with density of states (16 atoms, 50 k-points, 400-point k-mesh for the density of states): 15 min on 16 vCPUs (Intel Xeon).", "Together these used 29 vCPU-hours."]}}